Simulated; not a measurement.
{"series": "Ions by the loss of iPr from M(iPr)Cl2, in the gas", "what_changes": "the central atom, M", "about": "These values are gathered from the members' own records, and the series may have further members that aren't given here. A pair of members is compared in the methods that have both. The methods disagree on it if two put it in opposite orders, each by more than any stated margin, and it's otherwise too close to tell if one is within that margin. Signs are counted likewise. A percentage is null where the mean size is within the margin. Agreement between methods doesn't show that they're right.", "quantities": [{"quantity": "the threshold at 0 K of dissociative attachment, with the electron on what is lost, in eV", "methods_and_checks": ["A threshold is the least energy that an electron has to bring for the parts at rest, with no barrier or resonance calculated, and a negative one means that the step gives out energy. Single points in PySCF, in a triple-zeta basis with diffuse functions (quadruple zeta for CCSD(T)), on ωB97X-D3(BJ) structures, with a shared spin–orbit shift and, unless the value is vertical, zero-point energy. A member may never have been made. Each ion has the lowest form that any start reached. Other isomers weren't searched for, and may lie lower. Thresholds of attachment aren't checked against measurements."], "members": [{"member": "e⁻ + Sc(iPr)Cl2 → ScCl2 + iPr⁻", "note": "Sc(iPr)Cl2 has 1 further Sc–C contact at a bonding distance (2.47 Å) and 1 further Sc–H contact at a bonding distance (2.19 Å). ωB97M-V is 0.37 eV from CCSD(T) for this value, so the main value is unsure.", "ωB97M-V": 2.94, "PBE0-D3(BJ)": 3.11, "r²SCAN-D4": 3.04, "B2GP-PLYP-D3(BJ)": 3.19, "CCSD(T)": 3.31}, {"member": "e⁻ + Y(iPr)Cl2 → YCl2 + iPr⁻", "note": "Y(iPr)Cl2 has 2 further Y–C contacts at a bonding distance (2.76, 2.78 Å) and 2 further Y–H contacts at a bonding distance (2.44, 2.47 Å).", "ωB97M-V": 2.95, "PBE0-D3(BJ)": 2.9, "r²SCAN-D4": 2.87, "B2GP-PLYP-D3(BJ)": 2.89, "CCSD(T)": 2.89}, {"member": "e⁻ + B(iPr)Cl2 → BCl2 + iPr⁻", "ωB97M-V": 4.58, "PBE0-D3(BJ)": 4.44, "r²SCAN-D4": 4.22, "B2GP-PLYP-D3(BJ)": 4.5, "CCSD(T)": 4.47}, {"member": "e⁻ + Al(iPr)Cl2 → AlCl2 + iPr⁻", "ωB97M-V": 3.49, "PBE0-D3(BJ)": 3.34, "r²SCAN-D4": 3.2, "B2GP-PLYP-D3(BJ)": 3.42, "CCSD(T)": 3.39}, {"member": "e⁻ + Si(iPr)Cl2 → SiCl2 + iPr⁻", "ωB97M-V": 1.9, "PBE0-D3(BJ)": 2.25, "r²SCAN-D4": 2.22, "B2GP-PLYP-D3(BJ)": 2.13, "CCSD(T)": 1.99}, {"member": "e⁻ + P(iPr)Cl2 → PCl2 + iPr⁻", "ωB97M-V": 3.13, "PBE0-D3(BJ)": 3.07, "r²SCAN-D4": 2.89, "B2GP-PLYP-D3(BJ)": 3.11, "CCSD(T)": 3.09}, {"member": "e⁻ + As(iPr)Cl2 → AsCl2 + iPr⁻", "ωB97M-V": 2.79, "PBE0-D3(BJ)": 2.82, "r²SCAN-D4": 2.66, "B2GP-PLYP-D3(BJ)": 2.85, "CCSD(T)": 2.8}, {"member": "e⁻ + Sb(iPr)Cl2 → SbCl2 + iPr⁻", "ωB97M-V": 2.57, "PBE0-D3(BJ)": 2.61, "r²SCAN-D4": 2.45, "B2GP-PLYP-D3(BJ)": 2.63, "CCSD(T)": 2.56}], "agreement": {"margin": 0.05, "all methods": {"on_each_member's_sign": {"agree": 8, "disagree": 0}, "on_each_pair's_order": {"agree": 24, "disagree": 1, "too_close_to_tell": 3}}, "PBE0-D3(BJ) against ωB97M-V": {"on_each_member's_sign": {"agree": 8, "disagree": 0}, "on_each_pair's_order": {"agree": 26, "disagree": 0, "too_close_to_tell": 2}, "mean_difference": 0.0237, "mean_absolute_difference_as_percent_of_the_mean_size": 4.1, "mean_absolute_difference_in_changes_between_members_as_percent_of_their_mean_size": 22.3}, "r²SCAN-D4 against ωB97M-V": {"on_each_member's_sign": {"agree": 8, "disagree": 0}, "on_each_pair's_order": {"agree": 25, "disagree": 1, "too_close_to_tell": 2}, "mean_difference": -0.1, "mean_absolute_difference_as_percent_of_the_mean_size": 6.7, "mean_absolute_difference_in_changes_between_members_as_percent_of_their_mean_size": 29.5}, "B2GP-PLYP-D3(BJ) against ωB97M-V": {"on_each_member's_sign": {"agree": 8, "disagree": 0}, "on_each_pair's_order": {"agree": 25, "disagree": 1, "too_close_to_tell": 2}, "mean_difference": 0.0462, "mean_absolute_difference_as_percent_of_the_mean_size": 3.4, "mean_absolute_difference_in_changes_between_members_as_percent_of_their_mean_size": 17.4}, "CCSD(T) against ωB97M-V": {"on_each_member's_sign": {"agree": 8, "disagree": 0}, "on_each_pair's_order": {"agree": 26, "disagree": 1, "too_close_to_tell": 1}, "mean_difference": 0.0187, "mean_absolute_difference_as_percent_of_the_mean_size": 3.2, "mean_absolute_difference_in_changes_between_members_as_percent_of_their_mean_size": 18.7}}}, {"quantity": "the threshold at 0 K of dissociative ionisation, in eV", "methods_and_checks": ["A threshold is the least energy that an electron has to bring for the parts at rest, with no barrier or resonance calculated, and a negative one means that the step gives out energy. Single points in PySCF, in a triple-zeta basis with diffuse functions (quadruple zeta for CCSD(T)), on ωB97X-D3(BJ) structures, with a shared spin–orbit shift and, unless the value is vertical, zero-point energy. A member may never have been made. Each ion has the lowest form that any start reached. Other isomers weren't searched for, and may lie lower. The check that follows covers only the members that are marked as within it. On 16 measured thresholds of dissociative ionisation (of halomethanes, three hydrides and three carbonyls), ωB97M-V is off by a mean of 0.25 eV (2.1%), which passes the limit of 3% that was set beforehand, as do its trends."], "members": [{"member": "e⁻ + Sc(iPr)Cl2 → ScCl2⁺ + iPr + 2 e⁻", "note": "Sc(iPr)Cl2 has 1 further Sc–C contact at a bonding distance (2.47 Å) and 1 further Sc–H contact at a bonding distance (2.19 Å).", "ωB97M-V": 9.82, "PBE0-D3(BJ)": 9.71, "r²SCAN-D4": 9.56, "B2GP-PLYP-D3(BJ)": 9.85, "CCSD(T)": 10.01}, {"member": "e⁻ + Y(iPr)Cl2 → YCl2⁺ + iPr + 2 e⁻", "note": "Y(iPr)Cl2 has 2 further Y–C contacts at a bonding distance (2.76, 2.78 Å) and 2 further Y–H contacts at a bonding distance (2.44, 2.47 Å).", "ωB97M-V": 9.22, "PBE0-D3(BJ)": 9.07, "r²SCAN-D4": 8.96, "B2GP-PLYP-D3(BJ)": 9.17, "CCSD(T)": 9.3}, {"member": "e⁻ + B(iPr)Cl2 → BCl2⁺ + iPr + 2 e⁻", "ωB97M-V": 11.49, "PBE0-D3(BJ)": 11.48, "r²SCAN-D4": 11.28, "B2GP-PLYP-D3(BJ)": 11.45, "CCSD(T)": 11.59}, {"member": "e⁻ + Al(iPr)Cl2 → AlCl2⁺ + iPr + 2 e⁻", "ωB97M-V": 10.93, "PBE0-D3(BJ)": 10.88, "r²SCAN-D4": 10.74, "B2GP-PLYP-D3(BJ)": 10.88, "CCSD(T)": 10.99}, {"member": "e⁻ + Si(iPr)Cl2 → SiCl2⁺ + iPr + 2 e⁻", "ωB97M-V": 11.24, "PBE0-D3(BJ)": 11.3, "r²SCAN-D4": 11.12, "B2GP-PLYP-D3(BJ)": 11.28, "CCSD(T)": 11.39}, {"member": "e⁻ + P(iPr)Cl2 → PCl2⁺ + iPr + 2 e⁻", "ωB97M-V": 11.33, "PBE0-D3(BJ)": 11.36, "r²SCAN-D4": 11.16, "B2GP-PLYP-D3(BJ)": 11.36, "CCSD(T)": 11.46}, {"member": "e⁻ + As(iPr)Cl2 → AsCl2⁺ + iPr + 2 e⁻", "ωB97M-V": 11.11, "PBE0-D3(BJ)": 11.08, "r²SCAN-D4": 10.9, "B2GP-PLYP-D3(BJ)": 11.1, "CCSD(T)": 11.18}, {"member": "e⁻ + Sb(iPr)Cl2 → SbCl2⁺ + iPr + 2 e⁻", "ωB97M-V": 10.61, "PBE0-D3(BJ)": 10.53, "r²SCAN-D4": 10.36, "B2GP-PLYP-D3(BJ)": 10.56, "CCSD(T)": 10.61}], "agreement": {"margin": 0.05, "all methods": {"on_each_member's_sign": {"agree": 8, "disagree": 0}, "on_each_pair's_order": {"agree": 27, "disagree": 0, "too_close_to_tell": 1}}, "PBE0-D3(BJ) against ωB97M-V": {"on_each_member's_sign": {"agree": 8, "disagree": 0}, "on_each_pair's_order": {"agree": 28, "disagree": 0}, "mean_difference": -0.0425, "mean_absolute_difference_as_percent_of_the_mean_size": 0.6, "mean_absolute_difference_in_changes_between_members_as_percent_of_their_mean_size": 9.4}, "r²SCAN-D4 against ωB97M-V": {"on_each_member's_sign": {"agree": 8, "disagree": 0}, "on_each_pair's_order": {"agree": 27, "disagree": 0, "too_close_to_tell": 1}, "mean_difference": -0.209, "mean_absolute_difference_as_percent_of_the_mean_size": 1.9, "mean_absolute_difference_in_changes_between_members_as_percent_of_their_mean_size": 6.3}, "B2GP-PLYP-D3(BJ) against ωB97M-V": {"on_each_member's_sign": {"agree": 8, "disagree": 0}, "on_each_pair's_order": {"agree": 28, "disagree": 0}, "mean_difference": -0.0125, "mean_absolute_difference_as_percent_of_the_mean_size": 0.3, "mean_absolute_difference_in_changes_between_members_as_percent_of_their_mean_size": 5.1}, "CCSD(T) against ωB97M-V": {"on_each_member's_sign": {"agree": 8, "disagree": 0}, "on_each_pair's_order": {"agree": 28, "disagree": 0}, "mean_difference": 0.0975, "mean_absolute_difference_as_percent_of_the_mean_size": 0.9, "mean_absolute_difference_in_changes_between_members_as_percent_of_their_mean_size": 7.8}}}, {"quantity": "the threshold at 0 K of dissociative attachment, with the electron on what remains, in eV", "methods_and_checks": ["A threshold is the least energy that an electron has to bring for the parts at rest, with no barrier or resonance calculated, and a negative one means that the step gives out energy. Single points in PySCF, in a triple-zeta basis with diffuse functions (quadruple zeta for CCSD(T)), on ωB97X-D3(BJ) structures, with a shared spin–orbit shift and, unless the value is vertical, zero-point energy. A member may never have been made. Each ion has the lowest form that any start reached. Other isomers weren't searched for, and may lie lower. Thresholds of attachment aren't checked against measurements."], "members": [{"member": "e⁻ + Sc(iPr)Cl2 → ScCl2⁻ + iPr", "note": "Sc(iPr)Cl2 has 1 further Sc–C contact at a bonding distance (2.47 Å) and 1 further Sc–H contact at a bonding distance (2.19 Å). In the reference determinant of CCSD(T), ScCl2⁻ is a mixture of spins (⟨S²⟩ is 0.34, against 0.00 for a pure singlet), which makes CCSD(T) less sure.", "ωB97M-V": 1.08, "PBE0-D3(BJ)": 1.2, "r²SCAN-D4": 1.18, "B2GP-PLYP-D3(BJ)": 1.21, "CCSD(T)": 1.33}, {"member": "e⁻ + Y(iPr)Cl2 → YCl2⁻ + iPr", "note": "Y(iPr)Cl2 has 2 further Y–C contacts at a bonding distance (2.76, 2.78 Å) and 2 further Y–H contacts at a bonding distance (2.44, 2.47 Å).", "ωB97M-V": 1.07, "PBE0-D3(BJ)": 1.14, "r²SCAN-D4": 1.25, "B2GP-PLYP-D3(BJ)": 1.02, "CCSD(T)": 1.02}, {"member": "e⁻ + B(iPr)Cl2 → BCl2⁻ + iPr", "ωB97M-V": 2.86, "PBE0-D3(BJ)": 2.87, "r²SCAN-D4": 2.71, "B2GP-PLYP-D3(BJ)": 2.93, "CCSD(T)": 2.81}, {"member": "e⁻ + Al(iPr)Cl2 → AlCl2⁻ + iPr", "ωB97M-V": 0.77, "PBE0-D3(BJ)": 0.71, "r²SCAN-D4": 0.69, "B2GP-PLYP-D3(BJ)": 0.82, "CCSD(T)": 0.82}, {"member": "e⁻ + Si(iPr)Cl2 → SiCl2⁻ + iPr", "ωB97M-V": 0.53, "PBE0-D3(BJ)": 0.54, "r²SCAN-D4": 0.45, "B2GP-PLYP-D3(BJ)": 0.62, "CCSD(T)": 0.6}, {"member": "e⁻ + P(iPr)Cl2 → PCl2⁻ + iPr", "ωB97M-V": 1.21, "PBE0-D3(BJ)": 1.19, "r²SCAN-D4": 1.05, "B2GP-PLYP-D3(BJ)": 1.23, "CCSD(T)": 1.23}, {"member": "e⁻ + As(iPr)Cl2 → AsCl2⁻ + iPr", "note": "The methods disagree on the spin of AsCl2⁻: the triplet is lower in r²SCAN-D4, by up to 0.04 eV. The relaxed AsCl2⁻ is taken as the singlet in every method.", "ωB97M-V": 0.74, "PBE0-D3(BJ)": 0.75, "r²SCAN-D4": 0.63, "B2GP-PLYP-D3(BJ)": 0.79, "CCSD(T)": 0.78}, {"member": "e⁻ + Sb(iPr)Cl2 → SbCl2⁻ + iPr", "note": "The methods disagree on the spin of SbCl2⁻: the triplet is lower in PBE0-D3(BJ) and r²SCAN-D4, by up to 0.10 eV. The relaxed SbCl2⁻ is taken as the singlet in every method.", "ωB97M-V": 0.39, "PBE0-D3(BJ)": 0.41, "r²SCAN-D4": 0.3, "B2GP-PLYP-D3(BJ)": 0.46, "CCSD(T)": 0.44}], "agreement": {"margin": 0.05, "all methods": {"on_each_member's_sign": {"agree": 8, "disagree": 0}, "on_each_pair's_order": {"agree": 24, "disagree": 3, "too_close_to_tell": 1}}, "PBE0-D3(BJ) against ωB97M-V": {"on_each_member's_sign": {"agree": 8, "disagree": 0}, "on_each_pair's_order": {"agree": 24, "disagree": 0, "too_close_to_tell": 4}, "mean_difference": 0.02, "mean_absolute_difference_as_percent_of_the_mean_size": 3.7, "mean_absolute_difference_in_changes_between_members_as_percent_of_their_mean_size": 7.9}, "r²SCAN-D4 against ωB97M-V": {"on_each_member's_sign": {"agree": 8, "disagree": 0}, "on_each_pair's_order": {"agree": 24, "disagree": 2, "too_close_to_tell": 2}, "mean_difference": -0.0488, "mean_absolute_difference_as_percent_of_the_mean_size": 11.0, "mean_absolute_difference_in_changes_between_members_as_percent_of_their_mean_size": 16.9}, "B2GP-PLYP-D3(BJ) against ωB97M-V": {"on_each_member's_sign": {"agree": 8, "disagree": 0}, "on_each_pair's_order": {"agree": 25, "disagree": 0, "too_close_to_tell": 3}, "mean_difference": 0.0538, "mean_absolute_difference_as_percent_of_the_mean_size": 6.1, "mean_absolute_difference_in_changes_between_members_as_percent_of_their_mean_size": 7.7}, "CCSD(T) against ωB97M-V": {"on_each_member's_sign": {"agree": 8, "disagree": 0}, "on_each_pair's_order": {"agree": 25, "disagree": 1, "too_close_to_tell": 2}, "mean_difference": 0.0475, "mean_absolute_difference_as_percent_of_the_mean_size": 6.7, "mean_absolute_difference_in_changes_between_members_as_percent_of_their_mean_size": 12.7}}}]}